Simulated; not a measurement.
{"material": "Fe(110) on IrSi(011) (MnP structure)", "family": "metal films on silicides and a germanide", "design": {"metal": "Fe(110)", "substrate": "IrSi(011)"}, "interface": "Fe(110) on IrSi(011) (MnP structure)", "metal_structure": "bcc", "model": "A clean film on a clean face, at 0 K. It is strained to a common cell with at least six of its atoms to a layer, and never to a smaller one or a multiple of that, even where the two lattices match, so it usually meets the face at many different sites. The work of adhesion is the work to part them, or twice the metal's surface energy if that is less. The contact angle follows from it by the Young–Dupré equation.", "method": "r²SCAN+rVV10 with PAW at 450 eV, in the DFT code. The learned potential PET-MAD searched for the face's reconstruction and the film's placing, and DFT relaxed the lowest that it found, with the ceramic's lower half held and the film's outer layers rigid. There is no dipole correction. Each material's crystal and surface energy, and an insulator's band edges, were calculated once beforehand, and aren't among this design's timed runs.", "check_against_measurements": {"summary": "No measurement of wetting was found for these crystals, so the values are unchecked. On insulating oxides and halides, the same method's changes were 0.73 J/m² off, against 0.84 for predicting none.", "properties": {}}, "warnings": ["PET-MAD has no spin and distorts iron films, so this placing is little better than random. A defect left in the film can lower the work by about 0.25 J/m².", "The pair was screened for reactions by a potential with no spin, which can miss this metal's."], "work_of_adhesion_J_per_m2": 4.06, "work_to_part_J_per_m2": 4.06, "work_to_part_before_sides_relax_J_per_m2": 4.36, "work_to_part_by_PET_MAD_J_per_m2": 3.92, "given_back_as_sides_relax_J_per_m2": {"film": 0.11, "ceramic": 0.2}, "contact_angle_degrees": 65, "metal_surface_energy_J_per_m2": 2.84, "ceramic_surface_energy_mean_of_both_faces_J_per_m2": 2.0, "first_layer_above_highest_ceramic_atom_angstrom": 1.78, "first_layer_to_nearest_ceramic_atom": {"Fe–Si": {"least_angstrom": 2.23, "mean_angstrom": 2.61, "film_atoms": 14, "film_atoms_near_the_least": 11, "near_means_within_angstrom": 0.35}, "Fe–Ir": {"least_angstrom": 2.58, "mean_angstrom": 2.79, "film_atoms": 14, "film_atoms_near_the_least": 12, "near_means_within_angstrom": 0.35}}, "in_the_top_angstrom_of_a_cell_of_the_bare_face": "2 Si and 4 Ir", "area_angstrom2": 78.1, "film_principal_strains": [0.0361, -0.0659], "angle_as_laid_between_film_shortest_in_plane_bond_and_face_shortest_repeat_degrees": 51.9, "k_mesh": [5, 2, 1], "crystals": ["IrSi is indexed in Pnma, with a = 5.536 Å, b = 3.232 Å, c = 6.268 Å, as DFT relaxed it. It started from the Crystallography Open Database's entry 1527672, which PET-MAD relaxed first."], "structure_relaxed_by_PET_MAD": {"cell_angstrom": [[5.536, 0.0, 0.0], [0.0, 14.104, 0.0], [0.0, 0.0, 25.592]], "elements": ["Si", "Si", "Si", "Si", "Ir", "Ir", "Ir", "Ir", "Ir", "Ir", "Ir", "Ir", "Si", "Si", "Si", "Si", "Si", "Si", "Si", "Si", "Ir", "Ir", "Ir", "Ir", "Ir", "Ir", "Ir", "Ir", "Si", "Si", "Si", "Si", "Si", "Si", "Si", "Si", "Ir", "Ir", "Ir", "Ir", "Ir", "Ir", "Ir", "Ir", "Si", "Si", "Si", "Si", "Fe", "Fe", "Fe", "Fe", "Fe", "Fe", "Fe", "Fe", "Fe", "Fe", "Fe", "Fe", "Fe", "Fe", "Fe", "Fe", "Fe", "Fe", "Fe", "Fe", "Fe", "Fe", "Fe", "Fe", "Fe", "Fe", "Fe", "Fe", "Fe", "Fe", "Fe", "Fe", "Fe", "Fe", "Fe", "Fe", "Fe", "Fe", "Fe", "Fe", "Fe", "Fe", "Fe", "Fe", "Fe", "Fe", "Fe", "Fe", "Fe", "Fe", "Fe", "Fe", "Fe", "Fe", "Fe", "Fe"], "positions_angstrom": [[4.542, 5.687, 5.501], [4.542, 12.739, 5.501], [3.764, 2.162, 5.5], [3.764, 9.214, 5.5], [0.044, 0.661, 6.12], [0.044, 7.713, 6.12], [2.728, 4.188, 6.122], [2.728, 11.24, 6.122], [5.46, 3.663, 6.328], [5.46, 10.715, 6.328], [2.848, 0.137, 6.325], [2.848, 7.189, 6.325], [1.053, 5.709, 6.996], [1.053, 12.761, 6.996], [1.719, 2.183, 6.997], [1.719, 9.235, 6.997], [4.516, 0.158, 8.15], [4.516, 7.21, 8.15], [3.79, 3.684, 8.152], [3.79, 10.736, 8.152], [0.01, 2.192, 8.902], [0.01, 9.244, 8.902], [2.758, 5.718, 8.902], [2.758, 12.77, 8.902], [5.536, 5.231, 9.151], [5.548, 12.295, 9.151], [2.767, 1.703, 9.171], [2.763, 8.767, 9.166], [1.024, 0.211, 9.981], [0.987, 7.258, 9.946], [1.763, 3.732, 9.997], [1.773, 10.794, 9.958], [3.742, 5.327, 11.029], [3.881, 12.366, 11.011], [4.49, 1.784, 11.04], [4.503, 8.8, 10.988], [-0.004, 3.843, 11.867], [0.09, 10.845, 11.78], [2.823, 0.265, 11.941], [2.646, 7.344, 11.834], [5.372, 6.876, 12.068], [5.593, 13.872, 12.182], [2.819, 3.403, 12.204], [2.911, 10.271, 12.076], [1.037, 1.847, 12.618], [0.98, 8.872, 12.779], [1.61, 5.415, 12.742], [1.881, 12.274, 12.646], [5.814, 15.277, 14.608], [6.671, 17.603, 14.286], [5.733, 11.796, 14.234], [7.413, 13.493, 14.506], [8.3, 15.665, 14.278], [4.355, 17.355, 14.463], [5.186, 5.415, 14.266], [6.779, 7.204, 14.408], [7.799, 9.527, 14.553], [8.9, 11.484, 14.435], [4.16, 13.701, 14.289], [8.353, 5.156, 14.592], [9.269, 7.433, 14.243], [4.801, 9.627, 14.225], [4.143, 15.127, 16.19], [5.726, 16.924, 16.269], [4.851, 10.939, 16.188], [5.727, 13.154, 16.148], [7.304, 14.966, 16.28], [8.162, 17.154, 16.127], [4.237, 4.772, 16.273], [5.077, 6.914, 16.142], [6.299, 8.914, 16.189], [7.282, 11.156, 16.142], [8.828, 12.941, 16.263], [6.612, 4.988, 16.172], [8.152, 6.844, 16.215], [9.264, 8.88, 16.177], [5.721, 15.633, 18.074], [6.907, 17.648, 18.074], [6.116, 11.603, 18.074], [7.303, 13.618, 18.074], [8.489, 15.633, 18.074], [4.139, 17.648, 18.074], [5.325, 5.559, 18.074], [6.512, 7.574, 18.074], [7.698, 9.589, 18.074], [8.884, 11.603, 18.074], [4.535, 13.618, 18.074], [8.093, 5.559, 18.074], [9.28, 7.574, 18.074], [4.93, 9.589, 18.074], [4.337, 15.633, 20.092], [5.523, 17.648, 20.092], [4.732, 11.604, 20.092], [5.919, 13.618, 20.092], [7.105, 15.633, 20.092], [8.291, 17.648, 20.092], [3.942, 5.559, 20.092], [5.128, 7.574, 20.092], [6.314, 9.589, 20.092], [7.5, 11.604, 20.092], [8.687, 13.618, 20.092], [6.709, 5.559, 20.092], [7.896, 7.574, 20.092], [9.082, 9.589, 20.092]]}, "structure_relaxed_by_DFT": {"cell_angstrom": [[5.536, 0.0, 0.0], [0.0, 14.104, 0.0], [0.0, 0.0, 25.592]], "elements": ["Si", "Si", "Si", "Si", "Ir", "Ir", "Ir", "Ir", "Ir", "Ir", "Ir", "Ir", "Si", "Si", "Si", "Si", "Si", "Si", "Si", "Si", "Ir", "Ir", "Ir", "Ir", "Ir", "Ir", "Ir", "Ir", "Si", "Si", "Si", "Si", "Si", "Si", "Si", "Si", "Ir", "Ir", "Ir", "Ir", "Ir", "Ir", "Ir", "Ir", "Si", "Si", "Si", "Si", "Fe", "Fe", "Fe", "Fe", "Fe", "Fe", "Fe", "Fe", "Fe", "Fe", "Fe", "Fe", "Fe", "Fe", "Fe", "Fe", "Fe", "Fe", "Fe", "Fe", "Fe", "Fe", "Fe", "Fe", "Fe", "Fe", "Fe", "Fe", "Fe", "Fe", "Fe", "Fe", "Fe", "Fe", "Fe", "Fe", "Fe", "Fe", "Fe", "Fe", "Fe", "Fe", "Fe", "Fe", "Fe", "Fe", "Fe", "Fe", "Fe", "Fe", "Fe", "Fe", "Fe", "Fe", "Fe", "Fe"], "positions_angstrom": [[4.542, 5.687, 5.501], [4.542, 12.739, 5.501], [3.764, 2.162, 5.5], [3.764, 9.214, 5.5], [0.044, 0.661, 6.12], [0.044, 7.713, 6.12], [2.728, 4.188, 6.122], [2.728, 11.24, 6.122], [5.46, 3.663, 6.328], [5.46, 10.715, 6.328], [2.848, 0.137, 6.325], [2.848, 7.189, 6.325], [1.053, 5.709, 6.996], [1.053, 12.761, 6.996], [1.719, 2.183, 6.997], [1.719, 9.235, 6.997], [4.516, 0.158, 8.15], [4.516, 7.21, 8.15], [3.79, 3.684, 8.152], [3.79, 10.736, 8.152], [0.01, 2.192, 8.902], [0.01, 9.244, 8.902], [2.758, 5.718, 8.902], [2.758, 12.77, 8.902], [5.51, 5.242, 9.202], [5.531, 12.294, 9.172], [2.786, 1.715, 9.206], [2.778, 8.758, 9.196], [1.047, 0.213, 9.894], [1.04, 7.257, 9.897], [1.721, 3.744, 9.898], [1.727, 10.789, 9.892], [3.724, 5.226, 11.041], [3.816, 12.272, 10.997], [4.544, 1.674, 11.037], [4.508, 8.716, 10.99], [-0.029, 3.726, 11.904], [0.022, 10.791, 11.816], [2.82, 0.18, 11.902], [2.707, 7.255, 11.966], [5.442, 6.707, 11.949], [5.582, 13.726, 12.0], [2.782, 3.168, 11.983], [2.831, 10.164, 11.94], [1.048, 1.677, 12.57], [0.952, 8.783, 12.544], [1.662, 5.228, 12.592], [1.849, 12.208, 12.529], [5.592, 15.405, 14.561], [6.884, 17.426, 14.352], [6.023, 11.418, 14.383], [7.183, 13.487, 14.413], [8.42, 15.452, 14.325], [4.153, 17.407, 14.275], [5.364, 5.275, 14.341], [6.592, 7.251, 14.369], [7.721, 9.314, 14.466], [8.829, 11.366, 14.361], [4.373, 13.445, 14.277], [8.225, 5.286, 14.567], [9.365, 7.28, 14.291], [4.844, 9.403, 14.246], [4.263, 15.395, 16.469], [5.493, 17.401, 16.419], [4.684, 11.368, 16.42], [5.846, 13.384, 16.432], [7.071, 15.395, 16.457], [8.279, 17.394, 16.414], [3.969, 5.298, 16.482], [5.12, 7.322, 16.397], [6.268, 9.343, 16.414], [7.455, 11.36, 16.437], [8.639, 13.37, 16.413], [6.698, 5.306, 16.45], [7.903, 7.321, 16.429], [9.074, 9.338, 16.415], [5.69, 15.377, 18.475], [6.877, 17.392, 18.475], [6.086, 11.347, 18.475], [7.272, 13.362, 18.475], [8.458, 15.377, 18.475], [4.109, 17.392, 18.475], [5.295, 5.303, 18.475], [6.481, 7.318, 18.475], [7.668, 9.332, 18.475], [8.854, 11.347, 18.475], [4.504, 13.362, 18.475], [8.063, 5.303, 18.475], [9.249, 7.318, 18.475], [4.9, 9.332, 18.475], [4.306, 15.377, 20.494], [5.493, 17.392, 20.494], [4.702, 11.347, 20.494], [5.888, 13.362, 20.494], [7.074, 15.377, 20.494], [8.261, 17.392, 20.494], [3.911, 5.303, 20.494], [5.097, 7.318, 20.494], [6.284, 9.333, 20.494], [7.47, 11.347, 20.494], [8.656, 13.362, 20.494], [6.679, 5.303, 20.494], [7.865, 7.318, 20.494], [9.052, 9.333, 20.494]]}, "notes_on_the_results": {"warnings": ["The ceramic itself would cleave for less than the work of adhesion, at 4.00 J/m²."]}, "run_times": ["search of a film's placings with PET-MAD (104 atoms): 100 s on 16 vCPUs (AMD EPYC).", "r²SCAN+rVV10 relaxation of a slab (104 atoms): 2,095 s on 60 vCPUs (Intel Xeon).", "r²SCAN+rVV10 relaxation of a slab, 6 runs (48 to 56 atoms): 85 to 542 s each on 16 vCPUs (AMD EPYC, Intel Xeon)."]}